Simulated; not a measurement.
{"formula": "CoRh5", "space_group": "P4/mmm", "property": "altermagnetism and spin splitting", "method": {"name": "r²SCAN", "program": "dft", "known_error": "Its classing of a given order agreed with a second analysis for all 137 antiferromagnets in our tests, so it is as sure as the calculated order and structure."}, "notes": ["The remaining notes are on the crystal's structure and ground state.", "r²SCAN puts the magnetic metals Cr, Fe and Co too low in energy beside many of their compounds, so one that has been made can seem unstable, most of all where that element is among its competing phases.", "r²SCAN can give a metal moments that are too large, or that the real one lacks, and can choose the wrong order."], "structure": {"cell": {"a": 2.683, "c": 11.129}, "sites": [["Co", "1a", 0, 0, 0], ["Rh", "1d", 0.5, 0.5, 0.5], ["Rh", "2g", 0, 0, 0.3299], ["Rh", "2h", 0.5, 0.5, 0.1567]], "relaxed_in": "r²SCAN", "starting_structure": "a calculated one from the Alexandria database"}, "values": {"is_altermagnet": false, "largest_spin_moment_within_a_sphere_μB": 2.21}, "ground_state": {"method": "r²SCAN", "program": "dft", "energy_above_hull_meV_per_atom": 28, "magnetic_order": "antiferromagnetic"}, "notes_on_the_results": {"notes": ["In the calculated order, spins are parallel out to 11.06 Å, and opposed in all of the Co–Co pairs at 11.13 Å and in none at 11.38 Å. The real crystal's pattern can be another.", "It isn't an altermagnet, since a translation takes one spin's atoms to the other's, which makes the two spins' bands the same at every k-point. None of the orders that were searched is one."]}}